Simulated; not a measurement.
{"formula": "Au7Ga3Sn", "space_group": "C2/m", "property": "Mössbauer parameters", "of": {"nucleus": "119Sn"}, "method": {"name": "r²SCAN", "program": "dft", "known_error": "In our tests its isomer shifts missed 27 measured ones by 0.12 mm/s on average, and its splittings were typically a quarter off, and too large for tin(II)."}, "notes": ["The parameters are for atoms at rest. Velocities are for the γ ray of 23.87 keV. The splitting has the sign of eQVzz, for the excited level's tabulated quadrupole moment Q of −132 mb (Stone, IAEA, INDC(NDS)-0833, 2021).", "The isomer shift is against CaSnO₃ or SnO₂, from the density at the nucleus by a straight line that is fitted to the measured shifts of 27 sites. How well it ranks similar crystals hasn't been tested.", "Spin–orbit coupling is left out, which can move the gradients at and beside Au and Sn. In our tests it moved some heavy elements' by next to nothing, and Bi's in Bi₂Se₃ by over half."], "structure": {"cell": {"a": 8.821, "b": 8.11, "c": 6.064, "beta": 101.94}, "sites": [["Au", "2a", 0, 0, 0], ["Au", "4i", 0.2891, 0, 0.7822], ["Au", "8j", 0.2235, 0.3286, 0.7227], ["Ga", "2d", 0, 0.5, 0.5], ["Ga", "4g", 0, 0.3108, 0], ["Sn", "2c", 0, 0, 0.5]], "relaxed_in": "r²SCAN", "starting_structure": "a calculated one from the Alexandria database"}, "values": {"sites": {"Sn": {"isomer_shift_mm_per_s": 2.77, "quadrupole_splitting_mm_per_s": 2.02, "Vzz_1e21_V_per_m2": -22.8, "asymmetry": 0.64, "Vzz_axis": "towards a neighbouring Au"}}}, "ground_state": {"method": "r²SCAN", "program": "dft", "energy_above_hull_meV_per_atom": 109, "magnetic_order": "none"}, "notes_on_the_results": {"notes": ["By Löwdin's projections, Sn's valence shell holds 1.77 s and 2.56 p electrons, of which the p orbital along the axis of Vzz holds 1.03 electrons, and the two across it 0.76 each on average. These counts move charge from anions to cations, so they compare only between sites with like neighbours, and to about 0.03 electron. In our tests such counts followed large changes of a gradient, but not always those of about 10%. In a few test crystals an s electron was worth about +3.6 mm/s of shift, and a p electron −0.4."]}, "run_times": {"this_property": ["r²SCAN single point with electric field gradients, 2 runs (11 atoms): 30 s (420 k-points) and 40 s (864 k-points) on 16 vCPUs (Intel Xeon).", "r²SCAN single point (11 atoms, 420 k-points): 32 s on 16 vCPUs (Intel Xeon).", "Together these used 27 vCPU-minutes."]}}